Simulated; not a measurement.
{"formula": "Dy2S3", "space_group": "Pnma", "property": "relaxed structure and ground state", "method": {"name": "vdW-DF3-opt2", "program": "VASP 6.6.1", "in_general": "The crystal is relaxed with density functional theory in VASP, a plane-wave PAW code, using vdW-DF3-opt2, a nonlocal van der Waals functional, with spin. DFT starts from a learned potential's guess (PET-MAD or PET-OMat) where that lies near the starting structure, and from the starting structure too where the guess goes far. A few collinear magnetic orders are tried wherever a moment survives, and the relaxation keeps the starting symmetry unless such an order lowers it. All this is at 0 K, for perfectly ordered crystals, without zero-point energy, spin–orbit coupling or a Hubbard U. VASP gives the energies, forces and stresses, and our own optimiser moves the atoms and the cell, with the stress corrected for the finite cutoff.", "caveats": ["Holding 4f in the core can leave false steps in formation energy against La and Lu, which keep it in the valence. We haven't measured them in vdW-DF3-opt2. A frozen 4f shell overstates the lanthanides' contraction. In our r²SCAN tests against measured cells, insulators' volumes were typically 2% too large with Pr or Nd and 1 to 2% too small with Dy to Tm, against 0.5% too large with Y, La or Lu.", "Our PAW files hold the 4f electrons of Dy in the core, as those of a trivalent ion, so its 4f moments and levels are left out unless a method treats that shell by name."]}, "notes": ["Dy is calculated as trivalent, with its 4f electrons held in the core, so their moment and levels are left out.", "Holding 4f in the core can leave false steps in formation energy against La and Lu, which keep it in the valence. We haven't measured them in vdW-DF3-opt2. A frozen 4f shell overstates the lanthanides' contraction. In our r²SCAN tests against measured cells, insulators' volumes were typically 2% too large with Pr or Nd and 1 to 2% too small with Dy to Tm, against 0.5% too large with Y, La or Lu."], "values": {"volume_Å3_per_atom": 21.01, "density_g_per_cm3": 6.66, "formation_energy_eV_per_atom": -2.223, "band_gap_eV": 0.63, "least_direct_gap_eV": 0.65, "magnetic_order_without_4f_moments": "none"}, "structure": {"cell": {"a": 7.232, "b": 3.858, "c": 15.058}, "sites": [["Dy", "4c", 0.14, 0.25, 0.2042], ["Dy", "4c", 0.2667, 0.25, 0.9571], ["S", "4c", 0.0072, 0.25, 0.3913], ["S", "4c", 0.1498, 0.25, 0.7816], ["S", "4c", 0.3765, 0.25, 0.5673]], "relaxed_in": "vdW-DF3-opt2", "starting_structure": "a measured one from the Crystallography Open Database", "before_relaxation": {"space_group": "Pnma", "cell": {"a": 7.284, "b": 3.881, "c": 15.143}, "sites": [["Dy", "4c", 0.1406, 0.25, 0.2043], ["Dy", "4c", 0.2669, 0.25, 0.9571], ["S", "4c", 0.0093, 0.25, 0.3921], ["S", "4c", 0.1499, 0.25, 0.7816], ["S", "4c", 0.3754, 0.25, 0.567]]}}, "measured": ["Measured at an unlisted temperature: a = 7.284 Å, b = 3.881 Å and c = 15.143 Å (Meetsma et al., Acta Crystallographica C, 1991; COD 2000171). The relaxed volume is 1.9% smaller. In the measured cell, the relaxed fractional coordinates put every atom within 0.02 Å of its measured place."], "notes_on_the_results": {"notes": ["Relaxed Dy₂S₃: space group Pnma, 20 atoms in the primitive cell, 21.01 Å³ per atom, 6.66 g/cm³", "Neighbours: Dy1 has 8 S at 2.72 to 3.02 Å. Dy2 has 7 S at 2.72 to 2.87 Å. S1 has 5 Dy at 2.72 to 3.02 Å. S2 has 5 Dy (2 at 2.72, 1 at 2.77 and 2 at 2.86 Å). S3 has 5 Dy (2 at 2.75, 2 at 2.83 and 1 at 2.85 Å). The shortest Dy–Dy distance is 3.83 Å.", "Formation energy: −2.223 eV per atom, from hcp Dy (space group P6_3/mmc) and orthorhombic S₈ (space group Fddd).", "Magnetism: no moments survive from a start with parallel spins. Dy's 4f moment is left out, since its 4f electrons are held in the core.", "Band gap (vdW-DF3-opt2): 0.63 eV, indirect, from a point near k = (0.42, 0, 0) to Γ. The least direct gap is 0.65 eV, at Γ. Here k is in the reciprocal axes of the conventional cell."]}, "run_times": {"this_calculation": ["The learned potential PET-OMat, first guess at the structure, which DFT may not use (20 atoms): 9 s on 4 vCPUs (Intel Xeon).", "VASP, vdW-DF3-opt2 single point, 3 runs (20 atoms): from 42 s (12 k-points, spin-polarised, light settings) to 87 s (64 k-points) on 32 vCPUs (Intel Xeon), summing to 3.2 min.", "The learned potential PET-OMat, finite-difference Hessian to precondition DFT's relaxation (20 atoms): 13 s on 4 vCPUs (AMD EPYC).", "VASP, vdW-DF3-opt2 relaxation (20 atoms, 24 k-points, 3 steps): 1.9 min on 32 vCPUs (AMD EPYC).", "VASP, vdW-DF3-opt2 single point with band energies (20 atoms, 48 k-points, bands at 101 k-points): 3.0 min on 32 vCPUs (Intel Xeon).", "Together these used 4.4 vCPU-hours."]}}